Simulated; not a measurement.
{"formula": "LaPt2Cu", "space_group": "R-3m", "property": "plasma frequency and Fermi velocity", "method": {"name": "r²SCAN", "program": "The DFT code and BoltzTraP2 26.3.1", "known_error": "In our tests on 28 metals, its plasma frequencies missed the measured ones by 13% in the median and were mostly too high, most of all in the magnets Fe and FeSn, at 1.7 and 2.6 times the measured."}, "notes": ["BoltzTraP2 interpolated the bands from 290 irreducible k-points. The sums over the Fermi surface are at 300 K, without spin–orbit coupling. The plasma frequency is Drude's, unscreened. All electrons are taken to have one mean free path λ, which isn't calculated. Correlations that make electrons heavier are left out."], "values": {"plasma_frequency_eV": 3.01, "rms_fermi_velocity_1e5_m_per_s": 3.99, "resistivity_times_mean_free_path_1e-16_ohm_m2": 22.8, "lowest_plasma_frequency_eV": 2.48, "highest_plasma_frequency_eV": 3.85, "resistivity_times_mean_free_path_along_best_axis_1e-16_ohm_m2": 14.9, "resistivity_times_mean_free_path_along_worst_axis_1e-16_ohm_m2": 31.1}, "structure": {"cell": {"a": 5.511, "c": 25.142}, "sites": [["La", "3a", 0, 0, 0], ["La", "6c", 0, 0, 0.1396], ["Pt", "18h", 0.1665, 0.8335, 0.2513], ["Cu", "3b", 0, 0, 0.5], ["Cu", "6c", 0, 0, 0.3329]], "relaxed_in": "r²SCAN", "starting_structure": "a calculated one from the Alexandria database"}, "ground_state": {"method": "r²SCAN", "program": "dft", "energy_above_hull_meV_per_atom": 26, "magnetic_order": "none"}, "notes_on_the_results": {"notes": ["The plasma frequency is 2.48 eV in the ab plane and 3.85 along c, with a root mean square of 3.01. On their own k-mesh, these sums have 0.40 states per eV and atom at the Fermi level.", "The resistivity times λ is 31.1 × 10⁻¹⁶ Ω m² in the ab plane and 14.9 along c, with a harmonic mean of 22.8."]}, "run_times": {"this_property": ["r²SCAN single point with band energies (12 atoms, 196 k-points, bands at 48 k-points): 24 s on 4 vCPUs (AMD EPYC).", "r²SCAN single point with band energies, 4 runs (12 atoms, 196 k-points): from 14 s (bands at 132 k-points) to 27 s (bands at 320 k-points) on 16 vCPUs (AMD EPYC), summing to 92 s.", "BoltzTraP2, band interpolation and Boltzmann transport, 3 runs (12 atoms, 8 bands): from 2 s (48 irreducible k-points) to 3 s (290 irreducible k-points) on 4 vCPUs (Intel Xeon), summing to 8 s.", "Together these used 27 vCPU-minutes."]}}